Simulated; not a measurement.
{"formula": "Cs2SeBr2F4", "space_group": "I4/mmm", "property": "effective masses", "method": {"name": "r²SCAN+rVV10 without spin–orbit coupling or phonons, as the bare bands' conductivity masses, averaged over each edge's carriers at 300 K", "program": "The DFT code and BoltzTraP2 26.3.1", "known_error": "In our tests against HSE06 with spin–orbit coupling, r²SCAN's mean masses were 8% off for the electrons of 12 semiconductors and 13% off for the holes of nine, which were mostly too light."}, "notes": ["A carrier's mass is the harmonic mean over directions.", "The distance to the next band is the least at one k-point, among the states within 0.1 eV of the edge.", "Values are capped at 50 mₑ. A heavier mass is only rough, and the interpolation's noise can make it far too light.", "Coordinates of k are in the reciprocal axes of the conventional cell.", "The remaining notes are on the crystal's structure and ground state.", "The gap of a halide in r²SCAN+rVV10 is typically 25 to 35% too narrow, by our tests."], "structure": {"cell": {"a": 7.13, "c": 8.501}, "sites": [["Cs", "4d", 0, 0.5, 0.25], ["Se", "2a", 0, 0, 0], ["Br", "4e", 0, 0, 0.3068], ["F", "8h", 0.1921, 0.1921, 0]], "relaxed_in": "r²SCAN+rVV10", "starting_structure": "a calculated one from the Alexandria database"}, "values": {"electron_mass_mₑ": 0.33, "electron_masses_by_direction_mₑ": {"in the ab plane": "over 50", "along c": 0.11}, "electron_density_of_states_mass_mₑ": 6.0, "effective_density_of_conduction_states_at_300_K_per_cm3": 3.7e+20, "conduction_bottom_at": "zone-boundary point k = (0.5, 0, 0.5)", "distance_to_the_next_conduction_band_eV": 2.27, "hole_mass_mₑ": 0.39, "hole_masses_by_direction_mₑ": {"in the ab plane": "over 50", "along c": 0.13}, "hole_density_of_states_mass_mₑ": 8.2, "effective_density_of_valence_states_at_300_K_per_cm3": 5.9e+20, "valence_top_at": "zone-boundary point k = (0.5, 0, 0.5)", "distance_to_the_next_valence_band_eV": 1.15}, "ground_state": {"method": "r²SCAN+rVV10", "program": "dft", "energy_above_hull_meV_per_atom": 46, "magnetic_order": "none"}, "notes_on_the_results": {"notes": ["Electrons, whose edge lies at the zone-boundary point k = (0.5, 0, 0.5): 91 mₑ in the ab plane and 0.11 along c, with a harmonic mean of 0.33. Their density-of-states mass, with all bands and valleys, is 5.98 mₑ. At the edge's own wavevector, the next band lies 2.44 eV higher. Among the states within 0.1 eV of the edge, that vertical distance falls to about 2.27 eV.", "Holes, whose edge lies at the zone-boundary point k = (0.5, 0, 0.5): 68 mₑ in the ab plane and 0.13 along c, with a harmonic mean of 0.39. Their density-of-states mass, with all bands and valleys, is 8.19 mₑ. At the edge's own wavevector, the next band lies 1.26 eV lower. Among the states within 0.1 eV of the edge, that vertical distance falls to about 1.15 eV."]}, "run_times": {"this_property": ["r²SCAN+rVV10 single point with band energies, 2 runs (9 atoms, 75 k-points): 8 s (bands at 1 k-point) and 15 s (bands at 36 k-points) on 4 vCPUs (Intel Xeon).", "r²SCAN+rVV10 single point with band energies, 5 runs (9 atoms, 75 k-points): from 4 s (bands at 255 k-points) to 17 s (bands at 263 k-points) on 16 vCPUs, summing to 56 s.", "BoltzTraP2, band interpolation and Boltzmann transport (9 atoms, 2 bands, 628 irreducible k-points): 14 s on 4 vCPUs (AMD EPYC).", "Together these used 17 vCPU-minutes."]}}